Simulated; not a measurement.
{"formula": "CuHg2GaS4", "space_group": "I-4", "property": "Raman spectrum", "method": {"name": "harmonic modes at Γ, from force constants, Born charges and Raman tensors by perturbation theory in r²SCAN, with Placzek's formula for a powder's areas at 532 nm and 300 K, off resonance", "program": "The DFT code, with our own scripts for the modes, their symmetries and their areas", "known_error": "In our tests on 40 insulators, half of 110 measured Raman lines were met within 1.4%, and nine in ten within 7%."}, "notes": ["Strongest means of largest area. Widths aren't calculated, and a narrow line may stand taller.", "Only a few kinds of bond are examined in naming a mode's motion, so it may also stretch others.", "The values leave out spin–orbit coupling.", "The remaining notes are on the crystal's structure and ground state.", "r²SCAN puts Cu's and Ag's filled d levels too high, so such a compound's gap is typically 0.6 to 1.1 eV too narrow, and can close."], "caution": "Some of these results are doubtful; see the notes after them.", "structure": {"cell": {"a": 5.661, "c": 10.972}, "sites": [["Cu", "2a", 0, 0, 0], ["Hg", "2b", 0, 0, 0.5], ["Hg", "2c", 0, 0.5, 0.25], ["Ga", "2d", 0, 0.5, 0.75], ["S", "8g", 0.2075, 0.2506, 0.8758]], "relaxed_in": "r²SCAN", "starting_structure": "a calculated one from the Alexandria database"}, "values": {"lines_allowed_by_symmetry": 15, "strongest_line_cm-1": null, "strongest_line_percent_of_area": null, "strongest_line_efficiency_1e-9_per_cm_per_sr": null, "total_efficiency_1e-9_per_cm_per_sr": null, "lines": [{"frequency_cm-1": 36, "symmetry": "E", "area_percent_of_strongest": null, "kinetic_energy_and_motion": "Hg 88%"}, {"frequency_cm-1": 45, "symmetry": "B", "area_percent_of_strongest": null, "kinetic_energy_and_motion": "Hg 52%, Cu 26%"}, {"frequency_cm-1": 47, "symmetry": "B", "area_percent_of_strongest": null, "kinetic_energy_and_motion": "Hg 73%, Ga 18%"}, {"frequency_cm-1": 82, "symmetry": "E", "area_percent_of_strongest": null, "kinetic_energy_and_motion": "Cu 40%, Hg 24%, Ga 21%"}, {"frequency_cm-1": 136, "symmetry": "E", "area_percent_of_strongest": null, "kinetic_energy_and_motion": "Cu 36%, Ga 29%, Hg 19%"}, {"frequency_cm-1": 143, "symmetry": "B", "area_percent_of_strongest": null, "kinetic_energy_and_motion": "Cu 57%, Ga 18%, S 16%"}, {"frequency_cm-1": 226, "symmetry": "B", "area_percent_of_strongest": null, "kinetic_energy_and_motion": "S 72%, Ga 23%"}, {"frequency_cm-1": 229, "symmetry": "E", "area_percent_of_strongest": null, "kinetic_energy_and_motion": "S 75%, Ga 17%"}, {"frequency_cm-1": 255, "symmetry": "E", "area_percent_of_strongest": null, "kinetic_energy_and_motion": "S 89%"}, {"frequency_cm-1": 268, "symmetry": "A", "area_percent_of_strongest": null, "kinetic_energy_and_motion": "S 100%"}, {"frequency_cm-1": 274, "symmetry": "A", "area_percent_of_strongest": null, "kinetic_energy_and_motion": "S 100%"}, {"frequency_cm-1": 293, "symmetry": "B", "area_percent_of_strongest": null, "kinetic_energy_and_motion": "S 93%; stretches Cu–S"}, {"frequency_cm-1": 327, "symmetry": "A", "area_percent_of_strongest": null, "kinetic_energy_and_motion": "S 100%; stretches Ga–S"}, {"frequency_cm-1": 327, "symmetry": "E", "area_percent_of_strongest": null, "kinetic_energy_and_motion": "S 79%, Ga 20%; stretches Ga–S"}, {"frequency_cm-1": 339, "symmetry": "B", "area_percent_of_strongest": null, "kinetic_energy_and_motion": "S 77%, Ga 23%; stretches Ga–S"}], "optical_modes_by_where_symmetry_allows_them": {"Raman": "3A", "Raman and infrared": "6B + 6E"}, "mean_electronic_permittivity": null}, "ground_state": {"method": "r²SCAN", "program": "dft", "energy_above_hull_meV_per_atom": 17, "magnetic_order": "none"}, "notes_on_the_results": {"notes": ["In r²SCAN the crystal has almost no gap, so any laser would be in resonance.", "In r²SCAN the least direct gap is only 0.18 eV, under our limit of 0.3 eV, below which the response to a field may not be converged.", "In r²SCAN the least direct gap is only 0.18 eV, under our limit of 0.7 eV, below which a response of third order depends strongly on the gap, and may not be converged. So the lines' areas, the permittivity and any longitudinal frequency are unsettled, and nothing that rests on them counts as a value.", "Its lines under 50 cm⁻¹ aren't counted among the strongest, in the shares or in the efficiencies. They lie close to the laser's own line, and their areas go nearly as the inverse square of an unsure frequency. As calculated, and in percent of the strongest line above 50 cm⁻¹, those areas are 14 at 36, 22 at 45 and 32 at 47 cm⁻¹.", "By the unsettled areas, the line of largest area above 50 cm⁻¹, at 274 cm⁻¹ and of symmetry A, has an efficiency of 34787 × 10⁻⁹ per cm and steradian, and 27% of the area of all the transverse lines above 50 cm⁻¹. Together, they have 130590 × 10⁻⁹ per cm and steradian.", "In the vibration at 274 cm⁻¹, with the largest move of an atom taken as 0.1 Å, the first-order changes of length include +0.08 Å for Cu–S (2.29 Å long), +0.02 Å for Ga–S (2.30 Å long) and −0.08 to −0.04 Å for Hg–S (2.57 to 2.58 Å long).", "With a least direct gap of only 0.18 eV in r²SCAN, the Raman strengths are rough, and in our test a gap of 1.2 eV gave ZnO the wrong strongest line. They grow fast as a gap narrows, so any error in the gap shows in them, and a laser of 2.33 eV that is near the real gap, or above it, gives other strengths, by resonance.", "Polar modes are given at their transverse frequencies, with only the Raman area that is scattered within about 15 cm⁻¹ of those. Their longitudinal and oblique waves scatter at other frequencies, up to 348 cm⁻¹, and are left out of the lines, the total and the shares.", "A separate calculation of its harmonic spectrum, by frozen waves, found no imaginary mode at its own wavevectors."]}, "run_times": {"this_property": ["r²SCAN DFPT Γ-point phonons with their ground state, 2 runs (8 atoms): 28 s (245 k-points) and 61 s (864 k-points) on 16 vCPUs (AMD EPYC).", "r²SCAN DFPT Γ-point phonons, permittivity and Born charges with their ground state (8 atoms, 245 k-points, 14×14×14 k-mesh for the density and further k-points of its own for the field's response): 2.9 min on 16 vCPUs (AMD EPYC).", "r²SCAN DFPT Raman tensors and χ⁽²⁾ with their ground state (8 atoms, 4×4×4 k-mesh, 13×13×13 k-mesh for the density and further k-points of its own for the field's response): 7.4 min on 16 vCPUs (AMD EPYC).", "Together these used 3.2 vCPU-hours."]}}